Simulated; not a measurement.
{"formula": "ScRu6Al5", "space_group": "Immm", "property": "orbital make-up of the electronic states", "method": {"name": "r²SCAN, with Löwdin's projections of the states", "program": "our DFT code", "known_error": "In our tests on 61 crystals, our DFT code and VASP agreed within 0.05 eV on a centre and 1 point on a share nine times in ten, but another choice of orbitals often changes a share by 10 to 60% of itself, and typically moves a centre by 0.1 eV, or by 0.3 for an early metal's d and 0.7 for a metal's p."}, "notes": ["Our DFT code projects the states on free atoms' orbitals, made orthogonal by Löwdin's method, and our own script averages over energy, so counts and shares are approximate.", "A shell's centre is the mean energy of the middle 80% of its filled states, over all its element's atoms, and its marks are the means around their 10% and 90% points. Its count includes its share of the bonds, so a formally empty shell has one too.", "Energies are from the Fermi level, and states are counted down to −12 eV, or −17 for Sc 3d and Al 3p. A shell may have gaps between its marks, so its centre is a mean and needn't be a level. Weight in a distant band can pull a mark far out, and the centre too.", "Densities of states are of both spins, and are converged to about 5%, except beside narrow peaks and in dips. Those at the Fermi level are averaged over about 0.1 eV, so beside a steep edge they take in its tail.", "The rest of the states lies in shells that aren't named, such as most elements' outer s, or in no orbital, as between the atoms. Most metals' empty p shells aren't projected on, so their neighbours' counts and shares take in part of that weight.", "The d shell of Sc is wide enough to take in part of the neighbours' states, so its weight in the filled states and at the Fermi level can be too high."], "values": {"filled_shells": {"Sc 3d": {"electrons_per_atom": 1.8, "centre_eV": -2.2, "lower_mark_eV": -4.8, "upper_mark_eV": -0.7}, "Ru 4d": {"electrons_per_atom": 7.6, "centre_eV": -2.01, "lower_mark_eV": -4.4, "upper_mark_eV": -0.4}, "Al 3p": {"electrons_per_atom": 2.0, "centre_eV": -3.37, "lower_mark_eV": -6.6, "upper_mark_eV": -0.8}}, "states_at_the_fermi_level_per_eV_per_atom": 0.88, "mean_states_per_eV_per_atom_in_ranges_from_the_fermi_level": {"−1.5 to 0 eV": 1.26, "−0.3 to 0 eV": 0.98, "0 to 0.3 eV": 0.69, "0 to 1.5 eV": 0.3}, "shares_at_the_fermi_level_percent": {"Ru 4d": 83, "Al 3p": 9, "Sc 3d": 2, "the rest": 5}, "states_at_the_fermi_level_per_eV_per_atom_of_its_element": {"Sc 3d": 0.24, "Ru 4d": 1.46, "Al 3p": 0.19}}, "structure": {"cell": {"a": 4.275, "b": 6.048, "c": 12.797}, "sites": [["Sc", "2a", 0, 0, 0], ["Ru", "4h", 0, 0.2368, 0.5], ["Ru", "8l", 0, 0.2571, 0.171], ["Al", "2d", 0.5, 0, 0.5], ["Al", "4i", 0, 0, 0.3312], ["Al", "4j", 0.5, 0, 0.1637]], "relaxed_in": "r²SCAN", "starting_structure": "a calculated one from the Alexandria database"}, "ground_state": {"method": "r²SCAN", "program": "our DFT code", "energy_above_hull_meV_per_atom": 5, "magnetic_order": "none"}, "notes_on_the_results": {"notes": ["Within 1.5 eV of the Fermi level the density of states, per eV and atom and averaged over about 0.1 eV, is highest (1.43) at −1.25 eV. It stays above half of that from −2.08 to +0.13 eV, which reaches beyond those 1.5 eV. Within 1.5 eV of the Fermi level it is lowest (0.11) at the upper end of that range."]}, "run_times": {"this_property": ["Our DFT code, r²SCAN single point with density of states (12 atoms, 9×9×9 k-mesh, 16×16×16 k-mesh for the density of states): 46 s on 16 vCPUs (AMD EPYC)."]}}